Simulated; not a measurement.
{"material": "KNbO₃/La₀.₅Bi₀.₅Al₀.₂₅In₀.₇₅O₃ on La₀.₅Bi₀.₅Al₀.₂₅In₀.₇₅O₃(001)", "family": "junctions of perovskite oxides", "design": {"substrate": "La0.5Bi0.5Al0.25In0.75O3", "face": "001", "first": "KNbO3", "second": "La0.5Bi0.5Al0.25In0.75O3"}, "junction": "KNbO₃/La₀.₅Bi₀.₅Al₀.₂₅In₀.₇₅O₃ on La₀.₅Bi₀.₅Al₀.₂₅In₀.₇₅O₃(001)", "structure": "perovskite", "substrate": "La₀.₅Bi₀.₅Al₀.₂₅In₀.₇₅O₃", "face": "(001)", "method": {"program": "dft", "version": "0.2.0 for most permittivities and relaxations of superlattices", "settings": "PAW at 520 eV. Each layer is relaxed in r²SCAN as a strained bulk crystal. Its band edges are those of a dielectric-dependent hybrid, which is PBE0 with its share of exact exchange set once to the inverse of the layer's electronic permittivity in r²SCAN. r²SCAN adds the shifts from a finer k-mesh and from spin–orbit coupling. The potentials at the atoms of an r²SCAN superlattice line up the two layers, whose middles are held while the interfaces relax, and the barriers are the mean of its two interfaces'."}, "check_against_measurements": {"summary": "The barrier for holes was compared with five measured junctions (Schafranek et al., 2011; Treske et al., 2015; Baniecki et al., 2017; Kim et al., 2019; Hoffmann et al., 2026), which are too few for a verdict. Two of the five are photoemission values that their authors think 0.3 and 0.4 eV too small, and two more junctions were left out since laboratories disagree. Its mean error was 0.58 eV in a value, more than the measured values' mean size of 0.34 eV, and 0.43 eV in a change between two junctions, which beats predicting no change (0.73 eV) only through one of the five. Two barriers calculated as 1.1 eV were measured as 0.16 and 0.30 eV, and one calculated as −0.54 eV as 0.15 eV. HSE06, which hadn't been chosen beforehand, did better on the same five, with 0.37 eV in a value and 0.16 eV in a change. The barrier for electrons did worse than predicting no change, with a mean error of 1.2 eV on six junctions, whose values were derived from valence offsets and gaps, or from tunnelling fits that their authors call underestimates (Kim et al., 2017 and 2019; Cho et al., 2021). Alloys and the gaps are unchecked.", "properties": {"barrier for holes": {"bar": "missed, with too few cases, an error in a change of 0.43 eV, against a bar of 0.35 and 0.73 for predicting no change, and an error in a value of 0.58 eV, against a bar of 0.17", "least_change_taken_as_resolved": "0.75 eV"}}, "failed": {"barrier for electrons": "an error in a change of 0.83 eV, against a bar of 0.13 and 0.27 for predicting no change"}}, "warnings": "An alloy is one small ordered cell, the interfaces are undoped, and the atoms don't vibrate. Whether a layer could be grown, or would relax its strain, separate or take another structure, is untested. Each bulk layer keeps a centre of inversion, so a ferroelectric is calculated unpolarised. The superlattice's free planes can polarise. In five junctions with a titanate, barring their moves in the plane changed the r²SCAN line-up by up to 0.05 eV. Relaxed in the DFT code's r²SCAN, eleven alloys' lattice constants lay from 0.1% below to 0.8% above the interpolated ones, so an alloy's strains can be out by that much. Two B cations in equal amounts are in rock-salt order, whose gap may be far from a random alloy's. The layers share an AO plane at one interface and a BO₂ plane at the other, and the barriers are the mean of the two. Those planes leave no charge even where the cations' valences differ, so any electron gas is left out.", "definitions": "The barrier for electrons is the second layer's conduction edge less the first's, and that for holes is the first's valence edge less the second's. Of the four methods, the last is the result, and the only one that the check against measurements speaks of. The substrate only sets the lattice in the plane. Strain is positive under tension, against a lattice that in an alloy is interpolated linearly between calculated ones.", "barriers_from_the_first_layer_into_the_second_eV": {"r²SCAN": {"electrons": 2.142, "holes": -0.552}, "HSE06": {"electrons": 2.133, "holes": -0.722}, "dielectric-dependent hybrid": {"electrons": 2.171, "holes": -0.55}, "that hybrid with spin–orbit coupling": {"electrons": 1.585, "holes": -0.541}}, "calculated_alignment": "staggered (type II)", "layers": [{"material": "KNbO₃", "is_an_ordered_model_of_an_alloy": false, "strains_along_the_cell_vectors_in_the_plane_percent": [0.87, 0.87], "principal_strains_in_the_plane_percent": [0.87, 0.87], "strain_along_the_growth_percent": -0.32, "mean_bonds_A": {"Nb–O": 2.008}, "mean_B_O_B_angles_degrees": {"in the plane": 180.0, "across the plane": 180.0}, "electronic_permittivity_r2scan": 5.78, "share_of_exact_exchange": 0.173, "orbitals_of_the_edges_r2scan": {"valence": {"O 2p": 1.0}, "conduction": {"Nb 4d": 1.0}}, "gap_eV": {"r²SCAN": 1.893, "HSE06": 2.767, "dielectric-dependent hybrid": 2.868, "that hybrid with spin–orbit coupling": 2.828}, "structure_before_relaxing_A": {"symbols": ["O", "O", "O", "O", "O", "O", "O", "O", "O", "O", "O", "O", "Nb", "Nb", "Nb", "Nb", "K", "K", "K", "K"], "cell": [[5.701, 0.0, 0.0], [0.0, 5.701, 0.0], [0.0, 0.0, 7.950714]], "positions": [[1.282725, 1.567775, -0.198796], [4.133225, 1.282725, 0.198796], [1.567775, 4.418275, -0.198796], [4.418275, 4.133225, 0.198796], [0.28501, 0.0, 1.987679], [2.56549, 2.8505, 1.987679], [1.282725, 1.567775, 4.174153], [4.133225, 1.282725, 3.776561], [1.567775, 4.418275, 4.174153], [4.418275, 4.133225, 3.776561], [-0.28501, 0.0, 5.963036], [3.13551, 2.8505, 5.963036], [0.0, 0.0, 0.0], [2.8505, 2.8505, 0.0], [0.0, 0.0, 3.975357], [2.8505, 2.8505, 3.975357], [2.8505, 0.0, 1.987679], [0.0, 2.8505, 1.987679], [2.8505, 0.0, 5.963036], [0.0, 2.8505, 5.963036]]}, "structure_after_relaxing_A": {"symbols": ["O", "O", "O", "O", "O", "O", "O", "O", "O", "O", "O", "O", "Nb", "Nb", "Nb", "Nb", "K", "K", "K", "K"], "cell": [[5.701, 0.0, 0.0], [0.0, 5.701, 0.0], [0.0, 0.0, 7.966356]], "positions": [[1.42529, 1.425224, 7.966037], [4.27579, 1.425276, 0.000319], [1.42521, 4.275724, 7.966037], [4.27571, 4.275776, 0.000319], [0.000501, -6.5e-05, 1.991589], [2.849999, 2.850435, 1.991589], [1.42529, 1.425224, 3.983497], [4.27579, 1.425276, 3.982859], [1.42521, 4.275724, 3.983497], [4.27571, 4.275776, 3.982859], [5.700499, 6.5e-05, 5.974767], [2.851001, 2.850565, 5.974767], [0.0, 0.0, 0.0], [2.8505, 2.8505, 0.0], [0.0, 0.0, 3.983178], [2.8505, 2.8505, 3.983178], [2.850518, -2e-05, 1.991589], [-1.8e-05, 2.85048, 1.991589], [2.850482, 2e-05, 5.974767], [1.8e-05, 2.85052, 5.974767]]}}, {"material": "La₀.₅Bi₀.₅Al₀.₂₅In₀.₇₅O₃", "is_an_ordered_model_of_an_alloy": true, "strains_along_the_cell_vectors_in_the_plane_percent": [0.0, 0.0], "principal_strains_in_the_plane_percent": [0.0, 0.0], "strain_along_the_growth_percent": 1.04, "mean_bonds_A": {"In–O": 2.167, "Al–O": 1.969}, "mean_B_O_B_angles_degrees": {"in the plane": 145.4, "across the plane": 146.2}, "electronic_permittivity_r2scan": 5.11, "share_of_exact_exchange": 0.196, "orbitals_of_the_edges_r2scan": {"valence": {"O 2p": 0.828, "La 5d": 0.008, "Bi 6s": 0.138}, "conduction": {"O 2s": 0.069, "O 2p": 0.168, "In 5p": 0.036, "Al 3p": 0.013, "La 5d": 0.056, "La 4f": 0.046, "Bi 6p": 0.606}}, "gap_eV": {"r²SCAN": 3.482, "HSE06": 4.178, "dielectric-dependent hybrid": 4.488, "that hybrid with spin–orbit coupling": 3.873}, "structure_before_relaxing_A": {"symbols": ["O", "O", "O", "O", "O", "O", "O", "O", "O", "O", "O", "O", "In", "In", "In", "Al", "La", "Bi", "La", "Bi"], "cell": [[5.701, 0.0, 0.0], [0.0, 5.701, 0.0], [0.0, 0.0, 8.062]], "positions": [[1.282725, 1.567775, -0.201561], [4.133225, 1.282725, 0.201561], [1.567775, 4.418275, -0.201561], [4.418275, 4.133225, 0.201561], [0.285035, 0.0, 2.0155], [2.565465, 2.8505, 2.0155], [1.282725, 1.567775, 4.232561], [4.133225, 1.282725, 3.829439], [1.567775, 4.418275, 4.232561], [4.418275, 4.133225, 3.829439], [-0.285035, 0.0, 6.0465], [3.135535, 2.8505, 6.0465], [0.0, 0.0, 0.0], [2.8505, 2.8505, 0.0], [0.0, 0.0, 4.031], [2.8505, 2.8505, 4.031], [2.8505, 0.0, 2.0155], [0.0, 2.8505, 2.0155], [2.8505, 0.0, 6.0465], [0.0, 2.8505, 6.0465]]}, "structure_after_relaxing_A": {"symbols": ["O", "O", "O", "O", "O", "O", "O", "O", "O", "O", "O", "O", "In", "In", "In", "Al", "La", "Bi", "La", "Bi"], "cell": [[5.701, 0.0, 0.0], [0.0, 5.701, 0.0], [0.000287, 0.077474, 8.146118]], "positions": [[1.094391, 1.833371, 7.56714], [3.878904, 1.058015, 0.342389], [1.822383, 4.72046, 7.803729], [4.606895, 3.945103, 0.578977], [0.556216, 0.221413, 2.060826], [2.230385, 3.031917, 2.194539], [1.255589, 1.806524, 4.520801], [3.889252, 1.291409, 3.689944], [1.812035, 4.487065, 4.456174], [4.445698, 3.97195, 3.625317], [5.145071, -0.143938, 6.085292], [3.470902, 2.746557, 5.951578], [-0.0, 0.0, 0.0], [2.8505, 2.8505, 0.0], [0.000143, 0.038737, 4.073059], [2.850643, 2.889237, 4.073059], [2.898372, -0.234788, 2.076832], [-0.067118, 2.687026, 2.147296], [2.802915, 0.312262, 6.069286], [0.067405, 3.091449, 5.998822]]}}], "superlattice": {"thicknesses_A": {"KNbO₃": 21.9, "La₀.₅Bi₀.₅Al₀.₂₅In₀.₇₅O₃": 26.5}, "atoms_held": [1, 3, 6, 8, 11, 14, 17, 20, 23, 26, 29, 31, 34, 36, 39, 42, 45, 48, 51, 53, 56, 59, 63, 66, 70, 73, 76, 79, 82, 85, 89, 92, 95, 98, 102, 105, 108, 111, 115, 118], "structure_before_relaxing_A": {"symbols": ["O", "O", "O", "O", "O", "O", "O", "O", "O", "O", "O", "O", "O", "O", "O", "O", "O", "O", "O", "O", "O", "O", "O", "O", "O", "O", "O", "O", "O", "O", "O", "O", "O", "Nb", "Nb", "Nb", "Nb", "Nb", "Nb", "Nb", "Nb", "Nb", "Nb", "Nb", "K", "K", "K", "K", "K", "K", "K", "K", "K", "K", "K", "O", "O", "O", "O", "O", "O", "O", "O", "O", "O", "O", "O", "O", "O", "O", "O", "O", "O", "O", "O", "O", "O", "O", "O", "O", "O", "O", "O", "O", "O", "O", "O", "O", "O", "O", "O", "O", "O", "O", "In", "In", "In", "In", "In", "In", "In", "In", "In", "In", "Al", "Al", "Al", "La", "La", "La", "Bi", "Bi", "Bi", "La", "La", "La", "La", "Bi", "Bi", "Bi"], "cell": [[5.701, 0.0, 0.0], [0.0, 5.701, 0.0], [0.000933, 0.251791, 48.382362]], "positions": [[1.426223, 1.677014, 48.382044], [1.42529, 1.425224, 7.966037], [1.42529, 1.425224, 15.932393], [4.27579, 1.425276, 7.966675], [4.27579, 1.425276, 15.933031], [1.426143, 4.527515, 48.382044], [1.42521, 4.275724, 7.966037], [1.42521, 4.275724, 15.932393], [4.27571, 4.275776, 7.966675], [4.27571, 4.275776, 15.933031], [0.000501, 5.700935, 1.991589], [0.000501, 5.700935, 9.957945], [0.000501, 5.700935, 17.924301], [2.849999, 2.850435, 1.991589], [2.849999, 2.850435, 9.957945], [2.849999, 2.850435, 17.924301], [1.42529, 1.425224, 3.983497], [1.42529, 1.425224, 11.949853], [1.42529, 1.425224, 19.916209], [4.27579, 1.425276, 3.982859], [4.27579, 1.425276, 11.949215], [4.27579, 1.425276, 19.915571], [1.42521, 4.275724, 3.983497], [1.42521, 4.275724, 11.949853], [1.42521, 4.275724, 19.916209], [4.27571, 4.275776, 3.982859], [4.27571, 4.275776, 11.949215], [4.27571, 4.275776, 19.915571], [5.700499, 5.701065, 5.974767], [5.700499, 5.701065, 13.941123], [2.851001, 2.850565, 5.974767], [2.851001, 2.850565, 13.941123], [2.851001, 2.850565, 21.907479], [-0.0, -0.0, 0.0], [5.701, 5.701, 7.966356], [5.701, 5.701, 15.932712], [2.8505, 2.8505, 7.966356], [2.8505, 2.8505, 15.932712], [5.701, 5.701, 3.983178], [5.701, 5.701, 11.949534], [5.701, 5.701, 19.91589], [2.8505, 2.8505, 3.983178], [2.8505, 2.8505, 11.949534], [2.8505, 2.8505, 19.91589], [2.850518, 5.70098, 1.991589], [2.850518, 5.70098, 9.957945], [2.850518, 5.70098, 17.924301], [5.700982, 2.85048, 1.991589], [5.700982, 2.85048, 9.957945], [5.700982, 2.85048, 17.924301], [2.850482, 5.70102, 5.974767], [2.850482, 5.70102, 13.941123], [5.701018, 2.85052, 5.974767], [5.701018, 2.85052, 13.941123], [5.701018, 2.85052, 21.907479], [1.094176, 1.775265, 23.365031], [1.094463, 1.852739, 31.511149], [1.09475, 1.930213, 39.657267], [3.878976, 1.077383, 24.286398], [3.879263, 1.154857, 32.432516], [3.87955, 1.232331, 40.578634], [3.878904, 1.058015, 0.342389], [1.822168, 4.662354, 23.60162], [1.822455, 4.739828, 31.747738], [1.822742, 4.817302, 39.893856], [4.606967, 3.964471, 24.522986], [4.607254, 4.041945, 32.669104], [4.607541, 4.119419, 40.815222], [4.606895, 3.945103, 0.578977], [0.556288, 0.240781, 26.004835], [0.556575, 0.318255, 34.150953], [0.556862, 0.395729, 42.297071], [2.230457, 3.051285, 26.138548], [2.230744, 3.128759, 34.284666], [2.231031, 3.206233, 42.430784], [1.255661, 1.825892, 28.46481], [1.255948, 1.903366, 36.610928], [1.256235, 1.98084, 44.757046], [3.889324, 1.310777, 27.633953], [3.889611, 1.388251, 35.780071], [3.889898, 1.465725, 43.926189], [1.812107, 4.506433, 28.400183], [1.812394, 4.583907, 36.546301], [1.812681, 4.661381, 44.692419], [4.44577, 3.991318, 27.569326], [4.446057, 4.068792, 35.715444], [4.446344, 4.146266, 43.861562], [5.144856, 5.498956, 21.883183], [5.145143, 5.57643, 30.029301], [5.14543, 5.653904, 38.175419], [5.145717, 5.731378, 46.321537], [3.470974, 2.765925, 29.895587], [3.471261, 2.843399, 38.041705], [3.471548, 2.920873, 46.187823], [5.701072, 5.720368, 23.944009], [5.701359, 5.797842, 32.090127], [5.701646, 5.875316, 40.236245], [2.850572, 2.869868, 23.944009], [2.850859, 2.947342, 32.090127], [2.851146, 3.024816, 40.236245], [2.8505, 2.8505, 0.0], [5.701215, 5.759105, 28.017068], [5.701502, 5.836579, 36.163186], [5.701789, 5.914053, 44.309304], [2.850715, 2.908605, 28.017068], [2.851002, 2.986079, 36.163186], [2.851289, 3.063553, 44.309304], [2.898444, 5.48558, 26.020841], [2.898731, 5.563054, 34.166959], [2.899018, 5.640528, 42.313077], [5.633954, 2.706394, 26.091305], [5.634241, 2.783868, 34.237423], [5.634528, 2.861342, 42.383541], [2.8027, 0.254156, 21.867177], [2.802987, 0.33163, 30.013295], [2.803274, 0.409104, 38.159413], [2.803561, 0.486578, 46.305531], [0.067477, 3.110817, 29.942831], [0.067764, 3.188291, 38.088949], [0.068051, 3.265765, 46.235067]]}, "structure_after_relaxing_A": {"symbols": ["O", "O", "O", "O", "O", "O", "O", "O", "O", "O", "O", "O", "O", "O", "O", "O", "O", "O", "O", "O", "O", "O", "O", "O", "O", "O", "O", "O", "O", "O", "O", "O", "O", "Nb", "Nb", "Nb", "Nb", "Nb", "Nb", "Nb", "Nb", "Nb", "Nb", "Nb", "K", "K", "K", "K", "K", "K", "K", "K", "K", "K", "K", "O", "O", "O", "O", "O", "O", "O", "O", "O", "O", "O", "O", "O", "O", "O", "O", "O", "O", "O", "O", "O", "O", "O", "O", "O", "O", "O", "O", "O", "O", "O", "O", "O", "O", "O", "O", "O", "O", "O", "In", "In", "In", "In", "In", "In", "In", "In", "In", "In", "Al", "Al", "Al", "La", "La", "La", "Bi", "Bi", "Bi", "La", "La", "La", "La", "Bi", "Bi", "Bi"], "cell": [[5.701, 0.0, 0.0], [0.0, 5.701, 0.0], [0.000933, 0.251791, 48.382362]], "positions": [[1.168443, 1.734808, 47.940168], [1.42529, 1.425224, 7.966037], [1.381293, 1.422535, 15.900877], [4.27579, 1.425276, 7.966675], [4.238327, 1.445384, 15.94804], [1.567091, 4.793449, 47.960988], [1.42521, 4.275724, 7.966037], [1.384177, 4.292311, 15.907295], [4.27571, 4.275776, 7.966675], [4.230649, 4.274619, 15.953819], [0.070162, 5.699034, 1.928763], [0.000501, 5.700935, 9.957945], [0.044105, 5.704203, 17.916072], [2.730965, 2.836402, 2.066391], [2.849999, 2.850435, 9.957945], [2.735567, 2.833436, 17.902251], [1.376681, 1.385698, 4.015553], [1.42529, 1.425224, 11.949853], [1.406307, 1.404289, 20.070778], [4.246107, 1.4118, 3.960946], [4.27579, 1.425276, 11.949215], [4.225973, 1.388636, 19.791269], [1.368476, 4.279337, 4.014017], [1.42521, 4.275724, 11.949853], [1.491381, 4.355467, 20.056308], [4.244629, 4.26339, 3.958544], [4.27571, 4.275776, 11.949215], [4.278177, 4.26428, 19.755133], [5.667625, 5.693622, 5.975163], [5.700499, 5.701065, 13.941123], [2.836135, 2.844532, 5.989248], [2.851001, 2.850565, 13.941123], [3.10259, 2.784062, 21.77903], [-0.054575, 0.012344, 0.025849], [5.701, 5.701, 7.966356], [5.844239, 5.711901, 15.923882], [2.8505, 2.8505, 7.966356], [2.984013, 2.860771, 15.934149], [5.832368, 5.684622, 4.033631], [5.701, 5.701, 11.949534], [5.651622, 5.861895, 19.904473], [2.98698, 2.833735, 3.946431], [2.8505, 2.8505, 11.949534], [2.870143, 3.03923, 19.906051], [2.865418, 5.663117, 2.009213], [2.850518, 5.70098, 9.957945], [2.863103, 5.753086, 17.879463], [5.731222, 2.818864, 2.01067], [5.700982, 2.85048, 9.957945], [5.735885, 2.895849, 17.895973], [2.883189, 5.693626, 5.993783], [2.850482, 5.70102, 13.941123], [5.727449, 2.842686, 5.99611], [5.701018, 2.85052, 13.941123], [5.720516, 2.986803, 21.951909], [1.326574, 1.551849, 23.525661], [1.094463, 1.852739, 31.511149], [1.099978, 1.940282, 39.645401], [3.973957, 1.044594, 24.212003], [3.879263, 1.154857, 32.432516], [3.874893, 1.239242, 40.564477], [4.078253, 1.087968, -0.066935], [1.889543, 4.623895, 23.686936], [1.822455, 4.739828, 31.747738], [1.822285, 4.819756, 39.889831], [4.623236, 3.948786, 24.555877], [4.607254, 4.041945, 32.669104], [4.602817, 4.142562, 40.849935], [4.627095, 3.996971, -0.05803], [0.573115, 0.195999, 26.05846], [0.556575, 0.318255, 34.150953], [0.567837, 0.432525, 42.249888], [2.260037, 3.050096, 26.196649], [2.230744, 3.128759, 34.284666], [2.260996, 3.215567, 42.414717], [1.264756, 1.826862, 28.480225], [1.255948, 1.903366, 36.610928], [1.300904, 1.962453, 44.710195], [3.909483, 1.309647, 27.637514], [3.889611, 1.388251, 35.780071], [3.905214, 1.468593, 43.95628], [1.835716, 4.505042, 28.429436], [1.812394, 4.583907, 36.546301], [1.833045, 4.715151, 44.592665], [4.470889, 3.976751, 27.592832], [4.446057, 4.068792, 35.715444], [4.508753, 4.140985, 43.954584], [5.326063, 5.6336, 21.798805], [5.144162, 5.573727, 30.042459], [5.14543, 5.653904, 38.175419], [5.24153, 5.693349, 46.282287], [3.482578, 2.759112, 29.907694], [3.471261, 2.843399, 38.041705], [3.334105, 3.010609, 46.14696], [5.765323, 5.664444, 23.981225], [5.701359, 5.797842, 32.090127], [5.700331, 5.887641, 40.220748], [2.855909, 2.833671, 24.058955], [2.850859, 2.947342, 32.090127], [2.862158, 3.03523, 40.226192], [2.810786, 2.867891, -0.060637], [5.715515, 5.7488, 28.045671], [5.701502, 5.836579, 36.163186], [5.7384, 5.979689, 44.259312], [2.873479, 2.913217, 28.044886], [2.851002, 2.986079, 36.163186], [2.774452, 3.061888, 44.286908], [2.919013, 5.49819, 26.020434], [2.898731, 5.563054, 34.166959], [2.906218, 5.660033, 42.310432], [5.66667, 2.692529, 26.127613], [5.634241, 2.783868, 34.237423], [5.660101, 2.891596, 42.410241], [2.797095, 0.271662, 22.03922], [2.808871, 0.332157, 30.024349], [2.803274, 0.409104, 38.159413], [2.758257, 0.4725, 46.235836], [0.077072, 3.111199, 29.951732], [0.067764, 3.188291, 38.088949], [-0.198676, 3.427675, 46.278153]]}}, "run_times": ["r²SCAN relaxation of a strained layer in the DFT code, 4 runs (20 atoms): 25 to 152 s each on 16 vCPUs (AMD EPYC, Intel Xeon).", "r²SCAN bands and permittivity of a strained layer in the DFT code, 2 runs (20 atoms): 131 to 169 s each on 16 vCPUs (Intel Xeon).", "r²SCAN, HSE06, dielectric-dependent hybrid and spin–orbit levels of a strained layer in the DFT code, 2 runs (20 atoms): 89 to 172 s each on 16 vCPUs (AMD EPYC).", "r²SCAN relaxation of the superlattice (120 atoms): 368 s on 16 vCPUs (Intel Xeon)."]}